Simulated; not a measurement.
{"formula": "Sc2MgRh", "space_group": "P4/mmm", "property": "orbital make-up of the electronic states", "method": {"name": "r²SCAN, with Löwdin's projections of the states", "program": "our DFT code", "known_error": "In our tests on 61 crystals, our DFT code and VASP agreed within 0.05 eV on a centre and 1 point on a share nine times in ten, but another choice of orbitals often changes a share by 10 to 60% of itself, and typically moves a centre by 0.1 eV, or by 0.3 for an early metal's d and 0.7 for a metal's p."}, "notes": ["Our DFT code projects the states on free atoms' orbitals, made orthogonal by Löwdin's method, and our own script averages over energy, so counts and shares are approximate.", "A shell's centre is the mean energy of the middle 80% of its filled states, over all its element's atoms, and its marks are the means around their 10% and 90% points. Its count includes its share of the bonds, so a formally empty shell has one too.", "Energies are from the Fermi level, and states are counted down to −12 eV, or −17 for Sc 3d. A shell may have gaps between its marks, so its centre is a mean and needn't be a level. Weight in a distant band can pull a mark far out, and the centre too.", "Densities of states are of both spins, and are converged to about 5%, except beside narrow peaks and in dips. Those at the Fermi level are averaged over about 0.1 eV, so beside a steep edge they take in its tail.", "The rest of the states lies in shells that aren't named, such as most elements' outer s, or in no orbital, as between the atoms. Most metals' empty p shells aren't projected on, so their neighbours' counts and shares take in part of that weight.", "The d shell of Sc is wide enough to take in part of the neighbours' states, so its weight in the filled states and at the Fermi level can be too high."], "structure": {"cell": {"a": 3.274, "c": 7.463}, "sites": [["Sc", "2g", 0, 0, 0.2922], ["Mg", "1c", 0.5, 0.5, 0], ["Rh", "1d", 0.5, 0.5, 0.5]], "relaxed_in": "r²SCAN", "starting_structure": "a calculated one from the Alexandria database"}, "values": {"filled_shells": {"Sc 3d": {"electrons_per_atom": 1.9, "centre_eV": -1.96, "lower_mark_eV": -3.8, "upper_mark_eV": -0.3}, "Rh 4d": {"electrons_per_atom": 8.4, "centre_eV": -3.03, "lower_mark_eV": -4.0, "upper_mark_eV": -1.9}}, "states_at_the_fermi_level_per_eV_per_atom": 0.68, "mean_states_per_eV_per_atom_in_ranges_from_the_fermi_level": {"−1.5 to 0 eV": 0.55, "−0.3 to 0 eV": 0.64, "0 to 0.3 eV": 0.71, "0 to 1.5 eV": 1.11}, "shares_at_the_fermi_level_percent": {"Sc 3d": 52, "Rh 4d": 23, "the rest": 25}, "states_at_the_fermi_level_per_eV_per_atom_of_its_element": {"Sc 3d": 0.7, "Rh 4d": 0.63}}, "ground_state": {"method": "r²SCAN", "program": "our DFT code", "energy_above_hull_meV_per_atom": 10, "magnetic_order": "none"}, "notes_on_the_results": {"notes": ["Within 1.5 eV of the Fermi level the density of states, per eV and atom and averaged over about 0.1 eV, is highest (1.71) at +1.15 eV. Within 1.5 eV of the Fermi level it is lowest (0.41) at −1.35 eV.", "The remaining notes are on the crystal's structure and ground state.", "The crystal's relaxation began in space group Pmmm with 4 atoms in the primitive cell, and ended within 0.03 Å of the higher symmetry of space group P4/mmm."]}, "run_times": {"this_property": ["Our DFT code, r²SCAN single point with density of states (4 atoms, 605 k-points, 3,600-point k-mesh for the density of states): 17 s on 4 vCPUs (AMD EPYC)."]}}